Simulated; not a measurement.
{"formula": "GaSbF6", "space_group": "C2/m", "property": "band gap under pressure", "method": {"name": "r²SCAN, from cells of slightly less and more volume with the shape and atoms relaxed, at 0 K", "program": "dft", "known_error": "In our tests of r²SCAN on nine mostly stiff crystals without moments, the gap's dE/d ln V was on average 1.0 eV from the measured one and its dE/dP 7 meV per GPa, though a soft crystal's error per GPa can be many times that."}, "notes": ["The slopes leave out spin–orbit coupling, which can change them.", "The remaining notes are on the crystal's structure and ground state.", "The gap of a halide in r²SCAN is typically 25 to 35% too narrow, by our tests."], "caution": "Some of these results are doubtful; see the notes after them.", "structure": {"cell": {"a": 9.471, "b": 5.776, "c": 5.498, "beta": 124.74}, "sites": [["Ga", "2a", 0, 0, 0], ["Sb", "2d", 0, 0.5, 0.5], ["F", "4i", 0.2297, 0, 0.1106], ["F", "8j", 0.0583, 0.2316, 0.2865]], "relaxed_in": "r²SCAN", "starting_structure": "a calculated one from the Alexandria database"}, "values": {"gap_slope_with_pressure_meV_per_GPa": 28.0, "gap_slope_with_log_volume_eV": -0.67, "least_direct_gap_slope_with_log_volume_eV": -0.63, "hydrostatic_bulk_modulus_GPa": 23.9}, "ground_state": {"method": "r²SCAN", "program": "dft", "energy_above_hull_meV_per_atom": 98, "band_gap_eV": 4.12, "band_gap_with_spin_orbit_eV": 4.06, "magnetic_order": "none"}, "notes_on_the_results": {"notes": ["With 2% less and more volume (steps of 0.02 in ln V), and the shape and atoms relaxed, the pressure changes by +0.50 and −0.45 GPa, which is a bulk modulus of 23.9 GPa. Each 1% of volume changes a by 0.63%, b by 0.01% and c by 0.53%, and the angles too.", "The r²SCAN gap changes by +11 meV when squeezed and by −15 meV when stretched, so dE/d ln V is −0.67 eV and dE/dP is 28.0 meV per GPa.", "The least direct gap changes by +13 meV when squeezed and by −13 meV when stretched, so its dE/d ln V is −0.63 eV and its dE/dP is 26.4 meV per GPa.", "A small strain leads to a lower energy, so the structure may be unstable, and these results are for it with its symmetry kept.", "A slope of under 1 eV in the volume is within the method's error, so even its sign is unsure."]}, "run_times": {"this_property": ["r²SCAN relaxation in a fixed cell, 9 runs (8 atoms, 7×7×7 k-mesh): from 7 s (1 step) to 12 s (4 steps) on 16 vCPUs (AMD EPYC), summing to 86 s.", "r²SCAN single point with band energies, 3 runs (8 atoms): from 8 s (4×4×4 k-mesh, bands at 63 k-points) to 9 s (72 k-points, bands at 75 k-points) on 4 vCPUs (AMD EPYC), summing to 26 s.", "Together these used 25 vCPU-minutes."]}}